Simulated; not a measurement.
{"formula": "Ca3Al2Si3O12", "space_group": "Ia-3d", "property": "relaxed structure and ground state", "method": {"name": "PBE+D3", "program": "dft", "in_general": "The crystal is relaxed with density functional theory in a plane-wave PAW code, using PBE+D3, with spin. That is PBE, a GGA functional, with the D3(BJ) correction for dispersion forces. DFT starts from a learned potential's guess (PET-MAD or PET-OMat) where that lies near the starting structure, and from the starting structure too where the guess goes far. A few collinear magnetic orders are tried wherever a moment survives, and the relaxation keeps the starting symmetry unless such an order lowers it. All this is at 0 K, for perfectly ordered crystals, without zero-point energy, spin–orbit coupling or a Hubbard U."}, "structure": {"cell": {"a": 11.872}, "sites": [["Ca", "24c", 0.125, 0, 0.25], ["Al", "16a", 0, 0, 0], ["Si", "24d", 0.375, 0, 0.25], ["O", "96h", 0.0379, 0.0458, 0.6512]], "relaxed_in": "PBE+D3", "starting_structure": "a measured one from the Crystallography Open Database", "before_relaxation": {"space_group": "Ia-3d", "cell": {"a": 11.847}, "sites": [["Ca", "24c", 0.125, 0, 0.25], ["Al", "16a", 0, 0, 0], ["Si", "24d", 0.375, 0, 0.25], ["O", "96h", 0.0382, 0.0453, 0.6514]]}}, "values": {"volume_Å3_per_atom": 10.46, "density_g_per_cm3": 3.58, "formation_energy_eV_per_atom": -3.12, "band_gap_eV": 5.2, "least_direct_gap_eV": 5.2, "magnetic_order": "none"}, "measured": ["Measured at 293 K: a = 11.847 Å (Geiger and Armbruster, American Mineralogist 82, 740, 1997; COD 9001868). The relaxed volume is 0.6% larger. In the measured cell, the relaxed fractional coordinates put every atom within 0.01 Å of its measured place."], "notes_on_the_results": {"notes": ["Relaxed Ca₃Al₂Si₃O₁₂: space group Ia-3d, 80 atoms in the primitive cell, 10.46 Å³ per atom, 3.58 g/cm³", "Neighbours: Ca has 8 O (4 at 2.33 and 4 at 2.49 Å). Al has 6 O at 1.93 Å [AlO₆ octahedron]. Si has 4 O at 1.66 Å [SiO₄ tetrahedron, angles 103 to 113°]. O has 1 Si at 1.66 Å, 1 Al at 1.93 Å (Si–O–Al 135°) and 2 Ca at 2.33 and 2.49 Å. The shortest Ca–Si distance is 2.97 Å, Ca–Al 3.32 Å, Al–Si 3.32 Å, Ca–Ca 3.64 Å and Si–Si 3.64 Å.", "Formation energy: −3.120 eV per atom, from fcc Ca (space group Fm-3m), fcc Al (space group Fm-3m), Si (space group Fd-3m) and O₂ molecules.", "Magnetism: no moments survive from a start with parallel spins.", "Band gap (PBE+D3): 5.20 eV, direct, at Γ."]}, "run_times": {"this_calculation": ["The learned potential PET-MAD, first guess at the structure, which DFT may not use (80 atoms): 11 s on 4 vCPUs (Intel Xeon).", "PBE+D3 single point, 2 runs (80 atoms): 10 s (4×4×4 k-mesh) and 37 s (3×3×3 k-mesh, spin-polarised) on 16 vCPUs (AMD EPYC).", "PBE+D3 relaxation (80 atoms, 3×3×3 k-mesh, 6 steps): 37 s on 16 vCPUs (AMD EPYC).", "PBE+D3 single point with band energies, 2 runs (80 atoms, 3×3×3 k-mesh): 13 s (bands at 2 k-points) and 23 s (bands at 8 k-points) on 16 vCPUs (Intel Xeon).", "s-dftd3, D3 dispersion energies at several volumes (80 atoms): 1 s on 4 vCPUs (AMD EPYC).", "Together these used 33 vCPU-minutes."]}}